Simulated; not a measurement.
{"formula": "LaAuZn2Ga", "space_group": "Imm2", "property": "orbital make-up of the electronic states", "method": {"name": "r²SCAN, with Löwdin's projections of the states", "program": "our DFT code", "known_error": "In our tests on 61 crystals, our DFT code and VASP agreed within 0.05 eV on a centre and 1 point on a share nine times in ten, but another choice of orbitals often changes a share by 10 to 60% of itself, and typically moves a centre by 0.1 eV, or by 0.3 for an early metal's d and 0.7 for a metal's p."}, "notes": ["Our DFT code projects the states on free atoms' orbitals, made orthogonal by Löwdin's method, and our own script averages over energy, so counts and shares are approximate.", "A shell's centre is the mean energy of the middle 80% of its filled states, over all its element's atoms, and its marks are the means around their 10% and 90% points. Its count includes its share of the bonds, so a formally empty shell has one too.", "In our tests against measurement (in arXiv:1505.05245 and arXiv:2007.11150), r²SCAN put the d states of Zn and Cd 1.6 to 3.2 eV too high.", "Energies are from the Fermi level, and states are counted down to −12 eV, or −17 for La 5d, Zn 3d, Ga 4s and Ga 4p. A shell may have gaps between its marks, so its centre is a mean and needn't be a level. Weight in a distant band can pull a mark far out, and the centre too.", "Densities of states are of both spins, and are converged to about 5%, except beside narrow peaks and in dips. Those at the Fermi level are averaged over about 0.1 eV, so beside a steep edge they take in its tail.", "The rest of the states lies in shells that aren't named, such as most elements' outer s, or in no orbital, as between the atoms. Most metals' empty p shells aren't projected on, so their neighbours' counts and shares take in part of that weight.", "The d shell of La is wide enough to take in part of the neighbours' states, so its weight in the filled states and at the Fermi level can be too high.", "The f shell of La is empty in the free atom, so its count is mixed in from other states, and its weight in the filled states and at the Fermi level depends much on the projection.", "These states are calculated without spin–orbit coupling, which would split Au 5d."], "values": {"filled_shells": {"La 5d": {"electrons_per_atom": 2.4, "centre_eV": -2.08, "lower_mark_eV": -6.5, "upper_mark_eV": -0.2}, "La 4f": {"electrons_per_atom": 0.2, "centre_eV": -1.67, "lower_mark_eV": -5.5, "upper_mark_eV": -0.2}, "Au 5d": {"electrons_per_atom": 9.6, "centre_eV": -4.83, "lower_mark_eV": -6.1, "upper_mark_eV": -3.5}, "Zn 3d": {"electrons_per_atom": 10.0, "centre_eV": -7.34, "lower_mark_eV": -7.7, "upper_mark_eV": -6.8}, "Ga 4s": {"electrons_per_atom": 1.4, "centre_eV": -6.48, "lower_mark_eV": -8.6, "upper_mark_eV": -2.0}, "Ga 4p": {"electrons_per_atom": 2.9, "centre_eV": -2.4, "lower_mark_eV": -6.1, "upper_mark_eV": -0.3}}, "states_at_the_fermi_level_per_eV_per_atom": 0.55, "mean_states_per_eV_per_atom_in_ranges_from_the_fermi_level": {"−1.5 to 0 eV": 0.54, "−0.3 to 0 eV": 0.68, "0 to 0.3 eV": 0.43, "0 to 1.5 eV": 0.36}, "shares_at_the_fermi_level_percent": {"La 5d": 46, "Ga 4p": 21, "Au 5d": 4, "La 4f": 3, "Ga 4s": 2, "Zn 3d": 1, "the rest": 24}, "states_at_the_fermi_level_per_eV_per_atom_of_its_element": {"La 5d": 1.26, "La 4f": 0.095, "Au 5d": 0.1, "Zn 3d": 0.014, "Ga 4s": 0.051, "Ga 4p": 0.57}}, "structure": {"cell": {"a": 4.424, "b": 4.405, "c": 10.317}, "sites": [["La", "2a", 0, 0, 0], ["Au", "2b", 0, 0.5, 0.2475], ["Zn", "2a", 0, 0, 0.3794], ["Zn", "2b", 0, 0.5, 0.7501], ["Ga", "2a", 0, 0, 0.6173]], "relaxed_in": "r²SCAN", "starting_structure": "a calculated one from the Alexandria database"}, "ground_state": {"method": "r²SCAN", "program": "our DFT code", "energy_above_hull_meV_per_atom": 38, "magnetic_order": "none"}, "notes_on_the_results": {"notes": ["Within 1.5 eV of the Fermi level the density of states, per eV and atom and averaged over about 0.1 eV, is highest (0.72) at −0.40 eV. It stays above half of that from −1.73 to +0.42 eV, which reaches beyond those 1.5 eV. Within 1.5 eV of the Fermi level it is lowest (0.29) at +1.30 eV."]}, "run_times": {"this_property": ["Our DFT code, r²SCAN single point with density of states (5 atoms, 9×9×9 k-mesh, 16×16×16 k-mesh for the density of states): 32 s on 16 vCPUs (Intel Xeon)."]}}